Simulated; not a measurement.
{"formula": "Ta2NbTe2S4", "space_group": "P3m1", "property": "a calculation that gave no result", "of": {"calculation": "magnetocrystalline anisotropy", "settings": {"functional": "r2SCAN", "self-consistent": false}}, "method": {"name": "magnetocrystalline anisotropy, for the crystal as relaxed in r²SCAN+rVV10", "program": "dft"}, "notes": ["The remaining notes are on the crystal's structure and ground state.", "The magnetic orders were compared without spin–orbit coupling, which is strong on Ta, and can change which is lowest.", "r²SCAN+rVV10 can give a metal moments that are too large, or that the real one lacks, and can choose the wrong order."], "caution": "The crystal's structure or ground state is in some doubt; see the notes after the results.", "structure": {"cell": {"a": 3.387, "c": 20.253}, "sites": [["Ta", "1a", 0, 0, 0], ["Ta", "1b", "1/3", "2/3", 0.3017], ["Nb", "1a", 0, 0, 0.6373], ["Te", "1b", "1/3", "2/3", 0.5389], ["Te", "1b", "1/3", "2/3", 0.7355], ["S", "1a", 0, 0, 0.2261], ["S", "1a", 0, 0, 0.3779], ["S", "1b", "1/3", "2/3", 0.0757], ["S", "1b", "1/3", "2/3", 0.9239]], "relaxed_in": "r²SCAN+rVV10", "starting_structure": "a calculated one from the Alexandria database"}, "ground_state": {"method": "r²SCAN+rVV10", "program": "dft", "energy_above_hull_meV_per_atom": 119, "magnetic_order": "ferrimagnetic", "kind_of_order_is_decided_in_this_method": false}, "notes_on_the_results": {"notes": ["The anisotropy is not settled, since the spins' response to spin–orbit coupling could not be solved.", "The remaining notes are on the crystal's structure and ground state.", "The magnetic order is undecided, since the lowest states are too close to rank with confidence."]}, "run_times": {"this_calculation": ["r²SCAN single point with force-theorem magnetic anisotropy, stopped by an error (9 atoms, 242 k-points, spin-polarised): 46 s on 16 vCPUs (AMD EPYC)."]}}